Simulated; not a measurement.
{"formula": "Rb3CaCe3S8", "space_group": "R-3m", "property": "orbital make-up of the electronic states", "method": {"name": "r²SCAN+rVV10, with Löwdin's projections of the states", "program": "our DFT code", "known_error": "In our tests on 61 crystals, our DFT code and VASP agreed within 0.05 eV on a centre and 1 point on a share nine times in ten, but another choice of orbitals often changes a share by 10 to 60% of itself, and typically moves a centre by 0.1 eV, or by 0.3 for an early metal's d and 0.7 for a metal's p."}, "notes": ["Our DFT code projects the states on free atoms' orbitals, made orthogonal by Löwdin's method, and our own script averages over energy, so counts and shares are approximate.", "A shell's centre is the mean energy of the middle 80% of its filled states, over all its element's atoms, and its marks are the means around their 10% and 90% points. Its count includes its share of the bonds, so a formally empty shell has one too.", "Energies are from the Fermi level, and states are counted down to −12 eV, or −17 for Rb 4p, Ce 5d and S 3p. A shell may have gaps between its marks, so its centre is a mean and needn't be a level. Weight in a distant band can pull a mark far out, and the centre too.", "Densities of states are of both spins, and are converged to about 5%, except beside narrow peaks and in dips. Those at the Fermi level are averaged over about 0.1 eV, so beside a steep edge they take in its tail.", "The empty d shell of Rb isn't projected on, though those of Ca, Sr and Ba are. So the other atoms' figures take in part of that weight, and can read up to about a fifth higher than they would beside one of those three.", "Most metals' empty p shells aren't projected on, so their neighbours' counts and shares take in part of that weight.", "The empty d shell of Ca is projected on for the shares, and not for the counts.", "The d shells of Ca and Ce are wide enough to take in part of the neighbours' states, so their weight in the filled states and at the Fermi level can be too high.", "These states are calculated without spin–orbit coupling, which would split Ce 4f and Rb 4p.", "The remaining notes are on the crystal's structure and ground state.", "r²SCAN leaves the 4f electron of trivalent Ce at the Fermi level, which can make an insulator a metal. A partly filled 4f shell has several states in r²SCAN, and a calculation can end in one that is up to 0.1 eV per atom above the lowest.", "r²SCAN+rVV10 can give a metal moments that are too large, or that the real one lacks, and can choose the wrong order."], "caution": "The crystal's structure or ground state is in some doubt; see the notes after the results.", "structure": {"cell": {"a": 8.235, "c": 22.874}, "sites": [["Rb", "9d", 0.5, 0, 0.5], ["Ca", "3a", 0, 0, 0], ["Ce", "9e", 0.5, 0, 0], ["S", "6c", 0, 0, 0.2678], ["S", "18h", 0.1619, 0.8381, 0.6034]], "relaxed_in": "r²SCAN+rVV10", "starting_structure": "a calculated one from the Alexandria database"}, "values": {"filled_shells": {"Rb 4p": {"electrons_per_atom": 6.0, "centre_eV": -11.11, "lower_mark_eV": -11.7, "upper_mark_eV": -10.9}, "Ce 5d": {"electrons_per_atom": 2.0, "centre_eV": null, "lower_mark_eV": null, "upper_mark_eV": -2.1}, "Ce 4f": {"electrons_per_atom": 1.0, "centre_eV": -1.18, "lower_mark_eV": -2.3, "upper_mark_eV": 0.0}, "S 3p": {"electrons_per_atom": 4.8, "centre_eV": -2.26, "lower_mark_eV": -3.3, "upper_mark_eV": -1.4}}, "states_at_the_fermi_level_per_eV_per_atom": 0.93, "mean_states_per_eV_per_atom_in_ranges_from_the_fermi_level": {"−1.5 to 0 eV": 0.33, "−0.3 to 0 eV": 0.22, "0 to 0.3 eV": 0.44, "0 to 1.5 eV": 1.82}, "shares_at_the_fermi_level_percent": {"Ce 4f": 99}, "states_at_the_fermi_level_per_eV_per_atom_of_its_element": {"Ca 3d": 0.007, "Ce 5d": 0.007, "Ce 4f": 4.63, "S 3p": 0.004}}, "ground_state": {"method": "r²SCAN+rVV10", "program": "our DFT code", "energy_above_hull_meV_per_atom": 48, "magnetic_order": "ferromagnetic", "kind_of_order_is_decided_in_this_method": false}, "notes_on_the_results": {"notes": ["Part of Ce 5d lies far down, among the s bands, which pull its lower mark down to −12.0 eV, and can pull its centre too, which comes out at −3.87 eV, so neither is given as a value.", "Within 1.5 eV of the Fermi level the density of states, per eV and atom and averaged over about 0.1 eV, is highest (5.26) at +0.90 eV. It stays above half of that from +0.73 to +1.18 eV. Unaveraged, it is under 0.002, as in a gap or a very light band, from about −1.02 to −0.07 eV.", "The remaining notes are on the crystal's structure and ground state.", "The magnetic order is undecided, since the lowest states are too close to rank with confidence.", "The ground state's Fermi level lies less than 0.1 eV above a gap of about 1.0 eV, with 1 electron between them for every 15 atoms, and less than 0.1 eV below a gap of about 0.4 eV, with 2 holes between them for every 15 atoms."]}, "run_times": {"this_property": ["Our DFT code, r²SCAN+rVV10 single point with density of states, 2 runs (15 atoms, 256 k-points, 15×15×15 k-mesh for the density of states, spin-polarised): 6.9 to 7.1 min each on 16 vCPUs (Intel Xeon).", "Of these, the runs added for the analysis of the shells (methods run: r²SCAN+rVV10) used 1.8 vCPU-hours.", "Of these, the runs added for the analysis of the Fermi level (methods run: r²SCAN+rVV10) used 1.9 vCPU-hours.", "A calculation may also rest on runs that weren't added for it."]}}